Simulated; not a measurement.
{"formula": "Zn3Mn2Ta6O20", "space_group": "P1", "property": "effective masses", "method": {"name": "r²SCAN+U without spin–orbit coupling or phonons, as the bare bands' conductivity masses, averaged over each edge's carriers at 300 K", "program": "The DFT code and BoltzTraP2 26.3.1"}, "notes": ["A carrier's mass is the harmonic mean over directions.", "The distance to the next band is the least at one k-point, among the states within 0.1 eV of the edge.", "A density-of-states mass is that of one band with both spins which would hold as many carriers.", "The moments are held in their order, which a real crystal may have lost at 300 K. Another order, even of nearly the same energy, can halve or double a heavy mass.", "The calculated cell is nearly 2 copies of a smaller one. That folds the bands, so the next band can be the same one, brought from another wavevector.", "These masses can depend strongly on the U, and with the same U two codes differed by a quarter in one of our tests. Real carriers in such a crystal may hop as small polarons, which are left out.", "The remaining notes are on the crystal's structure and ground state.", "In our tests on oxides of divalent Mn or Ni, the gap in r²SCAN with a U was mostly too narrow, by up to 1.8 eV.", "r²SCAN+U can choose the wrong magnetic order, or give one to a crystal that really has none."], "caution": "Some of these results are doubtful; see the notes after them.", "values": {"electron_mass_mₑ": 0.93, "electron_masses_by_direction_mₑ": {"normal to the ab plane": 0.6, "at 20° from [1−10]": 0.93, "at 19° from [110]": 2.1}, "electron_density_of_states_mass_mₑ": 1.0, "effective_density_of_conduction_states_at_300_K_per_cm3": 2.5e+19, "distance_to_the_next_conduction_band_of_its_spin_eV": 0.68, "distance_to_the_conduction_bottom_of_the_other_spin_eV": 0.0, "hole_mass_mₑ": 7.9, "hole_masses_by_direction_mₑ": {"at 20° from the normal to the bc plane": 5.6, "at 24° from [1−11]": 7.3, "at 20° from b": 16}, "hole_density_of_states_mass_mₑ": 7.1, "effective_density_of_valence_states_at_300_K_per_cm3": 4.7e+20, "distance_to_the_next_valence_band_of_its_spin_eV": 0.29, "distance_to_the_valence_top_of_the_other_spin_eV": 0.03}, "structure": {"cell": {"a": 7.141, "b": 7.206, "c": 7.654, "alpha": 75.65, "beta": 76.04, "gamma": 85.97}, "sites": [["Zn", "1a", 0, 0, 0], ["Zn", "1a", 0.2492, 0.7623, 0.7528], ["Zn", "1a", 0.7118, 0.2996, 0.7733], ["Mn", "1a", 0.1231, 0.6484, 0.246], ["Mn", "1a", 0.5971, 0.1736, 0.2454], ["Ta", "1a", 0.0724, 0.131, 0.3859], ["Ta", "1a", 0.2538, 0.3216, 0.6322], ["Ta", "1a", 0.4363, 0.9669, 0.0034], ["Ta", "1a", 0.5779, 0.6194, 0.3914], ["Ta", "1a", 0.7721, 0.8178, 0.6222], ["Ta", "1a", 0.9139, 0.4864, 0.0053], ["O", "1a", 0.0457, 0.8799, 0.5973], ["O", "1a", 0.0541, 0.371, 0.2066], ["O", "1a", 0.1551, 0.482, 0.8056], ["O", "1a", 0.1653, 0.9814, 0.1994], ["O", "1a", 0.2568, 0.0838, 0.8165], ["O", "1a", 0.3007, 0.5655, 0.426], ["O", "1a", 0.3247, 0.1761, 0.4256], ["O", "1a", 0.3334, 0.7333, 0.9899], ["O", "1a", 0.485, 0.2229, 1.0012], ["O", "1a", 0.5109, 0.7732, 0.5891], ["O", "1a", 0.5372, 0.3761, 0.5964], ["O", "1a", 0.5547, 0.8615, 0.2101], ["O", "1a", 0.6627, 0.9674, 0.802], ["O", "1a", 0.675, 0.4723, 0.2071], ["O", "1a", 0.7759, 0.5745, 0.8033], ["O", "1a", 0.8012, 0.0619, 0.4176], ["O", "1a", 0.8352, 0.6708, 0.4194], ["O", "1a", 0.8537, 0.2237, 1.0002], ["O", "1a", 0.9602, 0.74, 0.013], ["O", "1a", 0.9974, 0.2764, 0.5966]], "relaxed_in": "r²SCAN+U (U = 1.7 eV on Mn)", "starting_structure": "a calculated one from the Materials Project"}, "ground_state": {"method": "r²SCAN+U", "program": "dft", "energy_above_hull_meV_per_atom": 52, "magnetic_order": "ferrimagnetic"}, "notes_on_the_results": {"notes": ["The remaining notes are on the crystal's structure and ground state.", "Its opposed Mn moments are equal, as in an antiferromagnet, and it counts as ferrimagnetic only because no symmetry relates their sites."], "on_the_method": {"known_error": "We have no test on magnets or on bands as narrow as its holes', whose masses depend strongly on the functional and the U, and whose real carriers often hop as small polarons."}}, "run_times": {"this_property": ["r²SCAN+U single point with band energies, 6 runs (31 atoms, 120 k-points, spin-polarised): from 73 s (bands at 1 k-point) to 5.0 min (bands at 320 k-points) on 16 vCPUs (AMD EPYC), summing to 21 min.", "BoltzTraP2, band interpolation and Boltzmann transport (31 atoms, 6 bands, 603 irreducible k-points): 7 s on 4 vCPUs (AMD EPYC).", "Together these used 5.5 vCPU-hours."]}}